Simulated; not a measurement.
{"series": "Guests put into the same voids of amorphous Ir₄₅Ta₅₅, in which only the guest changes", "guest": "Be", "host": "amorphous Ir₄₅Ta₅₅", "what": "One extra Be atom, put in turn into each cell's roomiest void and the roomiest that lies 4.5 Å or more from that, and the lowest way that was found out of the place in which it comes to rest. That can be the site of a host atom, which it has pushed away. These are single hops, often uphill or with neighbours moving too, and not a path across the film.", "method": "Plane-wave PAW DFT in our DFT code, in neutral cells at the host's own lattice, with a Gaussian smearing of 0.1 eV and no vibrational terms. r²SCAN relaxed the atoms to about 0.025 eV/Å, and ran climbing-image elastic bands to 0.06, at the one k-point (¼, ¼, ¼) and without the program's default test that a top has only one unstable direction. Its energies are single points with a search for lower electronic states, on a shifted 2×2×2 mesh, with a smooth cutoff centred on 570 eV, and are extrapolated to no smearing. PBEsol and RPBE have the same structures, scaled to the host's volume in that functional, with no relaxation or search of their own, so a very low barrier can come out negative. They start from r²SCAN's state, or for a foreign guest from V to Ni afresh, with a moment on it.", "search": "The learned potential PET-MAD-S 1.6 let the guest fall, up to six times, to any lower state that it found within 2 Å or behind a barrier under 0.3 eV. It then pulled it in up to 16 directions until it rested in a well 2 Å or more away, and relaxed up to six of those paths. r²SCAN ran up to four of the lowest. From r²SCAN's start, another learned potential then made bands to up to 32 points around the guest, and r²SCAN ran up to three of the lowest. Where r²SCAN met a lower start, both searches proposed again from there, for up to six rounds in all. r²SCAN's lowest band from the last start that moves the guest 1.8 Å or more is given, with any that ends in a well preferred.", "definitions": "The solution energy is the cell's with the guest, less the host's and that of an atom of the guest's element. Where the host relaxed to a lower state once the guest was taken out, that state is the reference (host_settled_by_eV). The barrier is the path's top over its start, and the top over the element is the sum of those two. Any settling of the glass along the path counts in its top and end. An element's reference is its crystal, relaxed in each functional: hexagonal close-packed Be. A rate is (kT/h) exp(−barrier/kT), with that prefactor assumed, for a guest that is already at the start. It ignores the hop back, and so is no rate of diffusion. Neighbours lie within 0.45 Å of the sum of the two covalent radii. Charges and volumes are Bader's, and are null where the program warned of unstable basins at or beside the guest, and for Be, whose charges proved erratic. Moments are Hirshfeld's, and in a host that is otherwise no magnet a small one on the cell alone may be an artefact. atoms_near lists those within 3.6 Å of the guest, by their x, y and z from it in Å. band is at the one k-point, and gives each image's distance of the guest from its start in Å, and its energy in eV. Of the other bands, an unfinished one was usually stopped as too high, so its top is no saddle, and one to no well ends under 0.05 eV below its top. band's_warnings are the program's own codes. estimated_change_at_a_relaxed_volume_eV comes from the pressures and the bulk modulus, and isn't included in any value.", "lab_check": "This missed its check. In 16 scored cases in glasses of metals alone, the main method's mean barrier was on average 48% from the measured activation energy of diffusion (Hahn et al., 1987; Dörner and Mehrer, 1991; Sharma et al., 1994; Faupel et al., 2003; Rigoni et al., 2024), and too low in all, where our mark was 20%. So these single hops' barriers and rates shouldn't be taken for those of long-range diffusion. Changes between guests in one glass were off by a mean of 0.18 eV, or 65% of their measured size, and 8 of the 8 over 0.3 eV had the right sign. Ag's mean barrier in CuZr was 32% over a doubtful measurement that we had set aside beforehand. No solution energy was checked.", "known_errors": "Sites differ, so in nitrides and carbides a case's mean solution energy has a standard error of about 0.24 eV (34% of its typical size), and its mean barrier one of 0.23 eV (18%). In other hosts those are 0.16 eV (26%) and 0.18 eV (16%). A missed path leaves a barrier too high, and a missed site leaves a solution energy too high and usually its barrier too low. A settling of the glass that no run exposed counts as binding, and leaves a solution energy too low. The later rounds of the search lowered the first round's top by over 0.1 eV in 161 of 791 voids. In 5% of hops the motion across the top is chiefly the host's, so the barrier of the guest's own step may differ. In 15 cases, a search twice as hard from another seed moved 90 solution energies by a mean of 0.24 eV (31% of their mean size): 22 down and 14 up by over 0.1 eV, and at worst by 2.0. It moved 88 barriers by a mean of 0.29 eV (22% of their mean size): 22 down and 24 up by over 0.1 eV, and at worst by 2.5. It moved those 15 cases' mean barriers by a mean of 0.16 eV (12% of their mean size). Going from the one k-point to the mesh moved 1309 barriers of voids and vacancies by a mean of 0.05 eV (5% of their mean size), and a 3×3×3 mesh then moved 16 voids' barriers by a mean of 0.02 eV (1% of their mean size). VASP's r²SCAN, on the same structures, differed from 23 barriers by a mean of 0.005 eV (0.5% of their mean size). The test of a top's order left 13 voids' barriers unchanged, 12 of them in metallic glasses. Three more, in trial cells of nitrides, gave no comparison, as the repeat found a lower start. No larger cell was tried.", "the_host": {"cells": "3 periodic cells with no surface, chosen from four or five for a low energy and no strong Bragg peak, though so small a cell can be partly ordered or demixed. Learned potentials quenched them from the melt (NEP89, under 1 GPa, at about 40 and 100 K/ps; PET-MAD-S 1.6 at about 70 K/ps). The learned PET-MAD-S 1.6 annealed each briefly and kept whichever of 630 or more local disturbances, swaps of unlike atoms among them, lowered it, and r²SCAN relaxed it to about zero stress. Such a glass can still settle further, and a deposited film can be more porous, less pure or crystalline.", "atoms_in_a_cell": {"Ir": 45, "Ta": 55}, "in_r²SCAN_without_spin": {"density_g_cm3": 18.39, "one_cell's_rough_bulk_modulus_GPa": 260, "states_at_the_Fermi_level_per_eV_and_atom": 0.63, "mean_Bader_charges_e": {"Ir": -1.43, "Ta": 1.17}}}, "over_the_voids": {"solution_energy_eV": {"count": 6, "mean": {"r²SCAN": -0.77, "PBEsol": -0.82, "RPBE": -0.74}, "r²SCAN's_range": [-1.3, -0.27], "r²SCAN's_standard_error": 0.19, "methods'_agreement_beyond_0.05_eV": {"on_each_member's_sign": {"agree": 6, "disagree": 0}, "on_each_pair's_order": {"agree": 13, "disagree": 0, "too_close_to_tell": 2}}}, "barrier_eV": {"count": 6, "mean": {"r²SCAN": 1.34, "PBEsol": 1.31, "RPBE": 1.22}, "r²SCAN's_range": [1.12, 1.7], "r²SCAN's_standard_error": 0.11, "methods'_agreement_beyond_0.05_eV": {"on_each_member's_sign": {"agree": 6, "disagree": 0}, "on_each_pair's_order": {"agree": 8, "disagree": 0, "too_close_to_tell": 7}}}, "top_over_the_element_eV": {"count": 6, "mean": {"r²SCAN": 0.58, "PBEsol": 0.49, "RPBE": 0.48}, "r²SCAN's_range": [-0.12, 1.43], "r²SCAN's_standard_error": 0.21, "methods'_agreement_beyond_0.05_eV": {"on_each_member's_sign": {"agree": 4, "disagree": 1, "too_close_to_tell": 1}, "on_each_pair's_order": {"agree": 12, "disagree": 1, "too_close_to_tell": 2}}}}, "voids": [{"cell": 1, "solution_energy_eV": {"r²SCAN": -0.27, "PBEsol": -0.26, "RPBE": -0.26}, "barrier_eV": {"r²SCAN": 1.69, "PBEsol": 1.69, "RPBE": 1.61}, "top_over_the_element_eV": {"r²SCAN": 1.43, "PBEsol": 1.43, "RPBE": 1.34}, "end_over_start_eV": {"r²SCAN": 1.3, "PBEsol": 1.38, "RPBE": 1.26}, "log10_of_the_hop's_rate_per_s": {"100 °C": {"r²SCAN": -10.0, "PBEsol": -9.9, "RPBE": -8.8, "spread": 1.2}, "400 °C": {"r²SCAN": 0.5, "PBEsol": 0.5, "RPBE": 1.1, "spread": 0.6}}, "in_r²SCAN": {"start's_distance_from_the_void_Å": 0.4, "at_the_start": {"neighbours": {"Ir": {"count": 3, "shortest_Å": 2.19, "mean_Å": 2.34}, "Ta": {"count": 6, "shortest_Å": 2.36, "mean_Å": 2.59}}, "charge_e": null, "moment_μB": 0.0, "atoms_near": "Ir -1.40 1.56 -0.63; Ir 1.91 -0.94 -0.88; Ta -0.08 -2.35 0.24; Ta -0.88 1.10 2.06; Ta 1.81 1.59 0.72; Ir 1.35 -0.80 1.98; Ta -1.24 -0.94 -2.02; Ta 0.89 1.15 -2.18; Ta -2.77 -1.16 0.36; Ir -1.23 -1.63 2.63"}, "host_atoms_displaced_over_1_Å_at_the_start": {}, "rise_in_the_cell's_pressure_on_insertion_GPa": 0.98, "estimated_change_at_a_relaxed_volume_eV": {"solution_energy": -0.02, "barrier": -0.03}, "at_the_top": {"neighbours": {"Ir": {"count": 1, "shortest_Å": 2.05, "mean_Å": 2.05}, "Ta": {"count": 5, "shortest_Å": 2.23, "mean_Å": 2.45}}, "charge_e": null, "moment_μB": 0.0, "atoms_near": "Ir -1.85 -0.19 -0.87; Ta 2.04 -0.08 0.88; Ta -1.00 -0.70 1.97; Ta 0.69 2.16 -0.58; Ta 0.78 -0.38 -2.24; Ta -1.98 2.13 0.54; Ir 1.80 -2.44 -0.98; Ta 0.15 2.02 2.53; Ir 1.28 -2.47 1.98"}, "moving_most_across_the_top": "the guest", "at_the_end": {"neighbours": {"Ir": {"count": 1, "shortest_Å": 2.14, "mean_Å": 2.14}, "Ta": {"count": 6, "shortest_Å": 2.25, "mean_Å": 2.41}}, "charge_e": null, "moment_μB": 0.0}, "jump_Å": 2.24, "neighbours_left_behind": 5, "other_atoms_that_moved_over_1_Å": [], "band": [[0.0, 0.0], [0.3, 0.13], [0.6, 0.44], [1.1, 1.27], [1.6, 1.71], [2.0, 1.47], [2.2, 1.32]], "other_bands'_tops_eV": ["1.71", "2.29 (unfinished)", "2.37 (unfinished)", "2.37 (unfinished)", "2.39 (unfinished)"], "moved_with_spin": false, "rise_in_the_cell's_pressure_from_start_to_top_GPa": 0.55}}, {"cell": 1, "solution_energy_eV": {"r²SCAN": -0.44, "PBEsol": -0.47, "RPBE": -0.41}, "barrier_eV": {"r²SCAN": 1.12, "PBEsol": 1.15, "RPBE": 1.07}, "top_over_the_element_eV": {"r²SCAN": 0.68, "PBEsol": 0.68, "RPBE": 0.67}, "end_over_start_eV": {"r²SCAN": 0.46, "PBEsol": 0.48, "RPBE": 0.42}, "log10_of_the_hop's_rate_per_s": {"100 °C": {"r²SCAN": -2.2, "PBEsol": -2.6, "RPBE": -1.6, "spread": 1.0}, "400 °C": {"r²SCAN": 4.8, "PBEsol": 4.6, "RPBE": 5.1, "spread": 0.5}}, "in_r²SCAN": {"start's_distance_from_the_void_Å": 0.4, "at_the_start": {"neighbours": {"Ir": {"count": 3, "shortest_Å": 2.33, "mean_Å": 2.43}, "Ta": {"count": 6, "shortest_Å": 2.41, "mean_Å": 2.63}}, "charge_e": null, "moment_μB": 0.0, "atoms_near": "Ir 1.26 1.90 0.46; Ta 1.51 0.10 -1.88; Ta -2.11 -0.90 0.77; Ta 0.46 -0.21 2.39; Ir -0.78 1.95 -1.27; Ir -1.25 1.61 1.48; Ta -1.51 -0.36 -2.28; Ta 0.37 -2.72 0.64; Ta 2.87 0.00 0.62; Ir 0.39 -2.36 -2.07; Ir -2.01 -2.73 -1.05"}, "host_atoms_displaced_over_1_Å_at_the_start": {}, "rise_in_the_cell's_pressure_on_insertion_GPa": 0.81, "estimated_change_at_a_relaxed_volume_eV": {"solution_energy": -0.01, "barrier": -0.01}, "at_the_top": {"neighbours": {"Ta": {"count": 6, "shortest_Å": 2.24, "mean_Å": 2.48}}, "charge_e": null, "moment_μB": 0.0, "atoms_near": "Ta -1.42 -1.73 -0.06; Ta 1.65 1.63 -0.06; Ta -0.98 1.32 1.69; Ta 1.40 -1.07 -1.58; Ta -0.07 1.47 -2.30; Ta 2.19 -1.23 1.43; Ir -0.16 -1.64 2.45; Ir -1.07 -0.89 -2.65; Ir 1.33 0.76 2.80; Ir -0.17 3.33 -0.17; Ta -3.33 0.67 -0.02; Ir -2.73 -0.83 2.15"}, "moving_most_across_the_top": "the guest", "at_the_end": {"neighbours": {"Ir": {"count": 2, "shortest_Å": 2.25, "mean_Å": 2.32}, "Ta": {"count": 5, "shortest_Å": 2.36, "mean_Å": 2.41}}, "charge_e": null, "moment_μB": 0.0}, "jump_Å": 3.01, "neighbours_left_behind": 6, "other_atoms_that_moved_over_1_Å": [], "band": [[0.0, 0.0], [0.5, 0.0], [1.1, 0.1], [1.6, 0.64], [2.1, 1.16], [2.6, 0.74], [3.0, 0.42]], "other_bands'_tops_eV": ["1.16", "1.75 (unfinished)", "2.22 (unfinished)"], "moved_with_spin": false, "rise_in_the_cell's_pressure_from_start_to_top_GPa": 0.26}}, {"cell": 2, "solution_energy_eV": {"r²SCAN": -1.27, "PBEsol": -1.32, "RPBE": -1.22}, "barrier_eV": {"r²SCAN": 1.16, "PBEsol": 1.27, "RPBE": 1.04}, "top_over_the_element_eV": {"r²SCAN": -0.12, "PBEsol": -0.05, "RPBE": -0.17}, "end_over_start_eV": {"r²SCAN": 0.98, "PBEsol": 1.12, "RPBE": 0.89}, "log10_of_the_hop's_rate_per_s": {"100 °C": {"r²SCAN": -2.7, "PBEsol": -4.3, "RPBE": -1.2, "spread": 3.1}, "400 °C": {"r²SCAN": 4.5, "PBEsol": 3.6, "RPBE": 5.3, "spread": 1.7}}, "in_r²SCAN": {"start's_distance_from_the_void_Å": 0.1, "at_the_start": {"neighbours": {"Ir": {"count": 4, "shortest_Å": 2.33, "mean_Å": 2.39}, "Ta": {"count": 6, "shortest_Å": 2.6, "mean_Å": 2.83}}, "charge_e": null, "moment_μB": 0.0, "atoms_near": "Ir -0.27 -1.02 2.08; Ir 1.14 2.08 -0.15; Ir 2.31 -0.36 0.47; Ir -1.64 -1.82 -0.27; Ta -0.48 -0.47 -2.51; Ta -2.21 0.58 1.30; Ta 0.87 -2.56 0.30; Ta 0.86 1.25 2.52; Ir -2.72 0.51 -1.16; Ta -1.13 2.61 -1.11; Ta 2.22 0.46 -2.08"}, "host_atoms_displaced_over_1_Å_at_the_start": {}, "rise_in_the_cell's_pressure_on_insertion_GPa": 0.73, "estimated_change_at_a_relaxed_volume_eV": {"solution_energy": -0.01, "barrier": -0.04}, "at_the_top": {"neighbours": {"Ir": {"count": 3, "shortest_Å": 2.26, "mean_Å": 2.48}, "Ta": {"count": 4, "shortest_Å": 2.38, "mean_Å": 2.58}}, "charge_e": null, "moment_μB": 0.0, "atoms_near": "Ir 1.65 0.49 1.47; Ta -1.29 0.78 -1.84; Ir -2.20 -0.86 0.54; Ta 0.33 -1.85 1.52; Ta 1.67 1.45 -1.25; Ir -0.99 -2.26 -1.22; Ir 1.13 -1.25 -2.28; Ir 0.41 2.84 0.63; Ta 2.69 -1.28 -0.17; Ir -0.93 -0.19 2.98"}, "moving_most_across_the_top": "the guest", "at_the_end": {"neighbours": {"Ir": {"count": 4, "shortest_Å": 2.31, "mean_Å": 2.43}, "Ta": {"count": 4, "shortest_Å": 2.37, "mean_Å": 2.48}}, "charge_e": null, "moment_μB": 0.0}, "jump_Å": 2.08, "neighbours_left_behind": 5, "other_atoms_that_moved_over_1_Å": [], "band": [[0.0, 0.0], [0.0, 0.08], [0.0, 0.06], [0.1, 0.12], [0.6, 0.58], [1.4, 1.15], [2.1, 1.0]], "other_bands'_tops_eV": ["1.15", "1.83 (unfinished)", "1.87 (unfinished)"], "moved_with_spin": false, "rise_in_the_cell's_pressure_from_start_to_top_GPa": 0.97}}, {"cell": 2, "solution_energy_eV": {"r²SCAN": -0.38, "PBEsol": -0.35, "RPBE": -0.36}, "barrier_eV": {"r²SCAN": 1.13, "PBEsol": 1.1, "RPBE": 1.03}, "top_over_the_element_eV": {"r²SCAN": 0.76, "PBEsol": 0.75, "RPBE": 0.67}, "end_over_start_eV": {"r²SCAN": 0.58, "PBEsol": 0.72, "RPBE": 0.55}, "log10_of_the_hop's_rate_per_s": {"100 °C": {"r²SCAN": -2.4, "PBEsol": -1.9, "RPBE": -1.0, "spread": 1.4}, "400 °C": {"r²SCAN": 4.7, "PBEsol": 4.9, "RPBE": 5.4, "spread": 0.7}}, "in_r²SCAN": {"start's_distance_from_the_void_Å": 0.4, "at_the_start": {"neighbours": {"Ir": {"count": 4, "shortest_Å": 2.17, "mean_Å": 2.3}, "Ta": {"count": 5, "shortest_Å": 2.37, "mean_Å": 2.69}}, "charge_e": null, "moment_μB": 0.0, "atoms_near": "Ir 0.90 -1.59 -1.18; Ir -0.01 2.29 -0.26; Ir 1.23 -1.32 1.49; Ta -0.48 0.94 2.12; Ir -1.70 -1.16 1.20; Ta -1.45 0.81 -1.85; Ta 2.42 0.97 0.52; Ta 1.43 0.78 -2.32; Ta -1.70 -2.17 -1.41; Ta -2.93 1.57 0.73"}, "host_atoms_displaced_over_1_Å_at_the_start": {}, "rise_in_the_cell's_pressure_on_insertion_GPa": 1.16, "estimated_change_at_a_relaxed_volume_eV": {"solution_energy": -0.02, "barrier": -0.02}, "at_the_top": {"neighbours": {"Ir": {"count": 3, "shortest_Å": 2.07, "mean_Å": 2.11}, "Ta": {"count": 5, "shortest_Å": 2.47, "mean_Å": 2.67}}, "charge_e": null, "moment_μB": 0.0, "atoms_near": "Ir -1.86 0.18 0.88; Ir 1.31 0.01 -1.65; Ir 1.81 -0.03 1.14; Ta -1.45 -0.95 -1.76; Ta -0.25 2.12 1.50; Ta -0.66 -2.47 0.55; Ta -0.89 1.85 -1.88; Ta -0.04 -0.74 2.80; Ta 2.63 2.30 0.00; Ta 3.17 -1.49 -0.50"}, "moving_most_across_the_top": "the guest", "at_the_end": {"neighbours": {"Ir": {"count": 4, "shortest_Å": 2.16, "mean_Å": 2.33}, "Ta": {"count": 5, "shortest_Å": 2.28, "mean_Å": 2.6}}, "charge_e": null, "moment_μB": 0.0}, "jump_Å": 2.44, "neighbours_left_behind": 5, "other_atoms_that_moved_over_1_Å": [], "band": [[0.0, 0.0], [0.3, 0.22], [0.7, 0.83], [1.2, 1.18], [1.4, 1.19], [1.7, 1.18], [2.1, 1.0], [2.4, 0.75], [2.4, 0.65]], "other_bands'_tops_eV": ["1.21", "2.27 (unfinished)", "2.42 (unfinished)"], "moved_with_spin": false, "rise_in_the_cell's_pressure_from_start_to_top_GPa": 0.38}}, {"cell": 3, "solution_energy_eV": {"r²SCAN": -0.94, "PBEsol": -1.11, "RPBE": -0.94}, "barrier_eV": {"r²SCAN": 1.26, "PBEsol": 1.31, "RPBE": 1.15}, "top_over_the_element_eV": {"r²SCAN": 0.32, "PBEsol": 0.21, "RPBE": 0.22}, "end_over_start_eV": {"r²SCAN": 0.57, "PBEsol": 0.69, "RPBE": 0.58}, "log10_of_the_hop's_rate_per_s": {"100 °C": {"r²SCAN": -4.2, "PBEsol": -4.8, "RPBE": -2.7, "spread": 2.1}, "400 °C": {"r²SCAN": 3.7, "PBEsol": 3.3, "RPBE": 4.5, "spread": 1.2}}, "in_r²SCAN": {"start's_distance_from_the_void_Å": 0.4, "at_the_start": {"neighbours": {"Ir": {"count": 4, "shortest_Å": 2.3, "mean_Å": 2.36}, "Ta": {"count": 5, "shortest_Å": 2.52, "mean_Å": 2.68}}, "charge_e": null, "moment_μB": 0.0, "atoms_near": "Ir 0.29 0.04 -2.28; Ir -1.73 1.43 -0.75; Ir 0.90 -0.28 2.17; Ir 1.35 -1.94 -0.37; Ta -1.15 1.32 1.82; Ta 2.49 0.63 0.21; Ta -0.90 -2.03 1.47; Ta -1.94 -1.29 -1.38; Ta 0.54 2.80 -0.62; Ir -2.97 -0.37 0.99"}, "host_atoms_displaced_over_1_Å_at_the_start": {}, "rise_in_the_cell's_pressure_on_insertion_GPa": 0.71, "estimated_change_at_a_relaxed_volume_eV": {"solution_energy": -0.01, "barrier": -0.02}, "at_the_top": {"neighbours": {"Ir": {"count": 3, "shortest_Å": 2.23, "mean_Å": 2.31}, "Ta": {"count": 5, "shortest_Å": 2.46, "mean_Å": 2.71}}, "charge_e": null, "moment_μB": 0.0, "atoms_near": "Ir -0.30 -2.17 -0.45; Ir 2.10 0.98 -0.29; Ir -2.00 0.15 1.24; Ta 0.22 1.91 1.53; Ta 0.67 0.11 -2.47; Ta -2.13 -0.48 -1.60; Ta 1.81 -0.38 2.22; Ir -1.96 2.04 -0.68; Ta 2.28 -1.80 -0.38; Ta 0.24 3.03 -1.53"}, "moving_most_across_the_top": "Ta, 2.9 Å from the guest", "at_the_end": {"neighbours": {"Ir": {"count": 5, "shortest_Å": 2.2, "mean_Å": 2.43}, "Ta": {"count": 4, "shortest_Å": 2.45, "mean_Å": 2.52}}, "charge_e": null, "moment_μB": 0.0}, "jump_Å": 3.54, "neighbours_left_behind": 6, "other_atoms_that_moved_over_1_Å": [], "band": [[0.0, 0.0], [0.2, 0.12], [0.4, 0.65], [1.0, 1.24], [1.3, 1.33], [2.1, 1.26], [2.4, 1.33], [2.6, 1.13], [3.2, 0.58], [3.4, 0.49], [3.5, 0.5]], "other_bands'_tops_eV": ["1.33", "1.41", "1.41", "1.66 (unfinished)"], "moved_with_spin": false, "rise_in_the_cell's_pressure_from_start_to_top_GPa": 0.47}}, {"cell": 3, "solution_energy_eV": {"r²SCAN": -1.3, "PBEsol": -1.39, "RPBE": -1.25}, "barrier_eV": {"r²SCAN": 1.7, "PBEsol": 1.32, "RPBE": 1.43}, "top_over_the_element_eV": {"r²SCAN": 0.4, "PBEsol": -0.07, "RPBE": 0.18}, "end_over_start_eV": {"r²SCAN": 1.01, "PBEsol": 0.72, "RPBE": 0.85}, "log10_of_the_hop's_rate_per_s": {"100 °C": {"r²SCAN": -10.1, "PBEsol": -4.9, "RPBE": -6.5, "spread": 5.2}, "400 °C": {"r²SCAN": 0.4, "PBEsol": 3.3, "RPBE": 2.4, "spread": 2.9}}, "in_r²SCAN": {"start's_distance_from_the_void_Å": 0.2, "at_the_start": {"neighbours": {"Ir": {"count": 4, "shortest_Å": 2.27, "mean_Å": 2.41}, "Ta": {"count": 5, "shortest_Å": 2.52, "mean_Å": 2.59}}, "charge_e": null, "moment_μB": 0.0, "atoms_near": "Ir 0.64 -1.89 1.08; Ir -1.81 1.40 0.59; Ir -1.56 -1.70 -0.92; Ta -1.27 1.04 -1.91; Ir 1.50 0.60 -1.95; Ta 2.41 0.23 0.77; Ta 0.76 2.46 -0.22; Ta 0.95 -1.83 -1.65; Ta 0.05 0.68 2.56"}, "host_atoms_displaced_over_1_Å_at_the_start": {}, "rise_in_the_cell's_pressure_on_insertion_GPa": 0.64, "estimated_change_at_a_relaxed_volume_eV": {"solution_energy": -0.01, "barrier": 0.01}, "at_the_top": {"neighbours": {"Ir": {"count": 4, "shortest_Å": 2.16, "mean_Å": 2.32}, "Ta": {"count": 3, "shortest_Å": 2.42, "mean_Å": 2.54}}, "charge_e": null, "moment_μB": 0.0, "atoms_near": "Ir -0.35 0.46 -2.08; Ir -1.05 -1.24 1.55; Ir 1.57 1.79 -0.30; Ta 0.96 0.81 2.06; Ta -0.57 -2.10 -1.18; Ir 1.64 -1.78 0.48; Ta -0.88 2.58 -0.09; Ir 2.51 0.16 -2.17; Ir -2.91 1.14 1.13; Ir -3.09 -1.62 -0.54; Ta -3.13 0.96 -1.37"}, "moving_most_across_the_top": "the guest", "at_the_end": {"neighbours": {"Ir": {"count": 4, "shortest_Å": 2.25, "mean_Å": 2.29}, "Ta": {"count": 4, "shortest_Å": 2.55, "mean_Å": 2.65}}, "charge_e": null, "moment_μB": 0.0}, "jump_Å": 3.21, "neighbours_left_behind": 6, "other_atoms_that_moved_over_1_Å": ["Ir 1.3"], "band": [[0.0, 0.0], [0.0, 0.35], [0.1, 0.64], [0.2, 0.75], [0.4, 0.91], [0.6, 1.0], [1.1, 1.4], [1.8, 1.68], [2.3, 1.36], [2.9, 1.17], [3.2, 1.06]], "other_bands'_tops_eV": ["1.68", "1.83 (unfinished)", "1.91 (unfinished)", "2.24 (unfinished)", "2.35 (unfinished)"], "moved_with_spin": false, "rise_in_the_cell's_pressure_from_start_to_top_GPa": -0.47}}], "run_times": ["a search for paths on the learned potential PET-MAD-S 1.6 (101 atoms): 1,295 s on 16 vCPUs (Intel Xeon).", "r²SCAN relaxations and elastic bands in our DFT code, for a guest in a void, 12 runs (101 atoms): 36 to 183 s each on one H100.", "searches for saddles and their ends with a learned potential, and not DFT, 6 runs (101 atoms): 55 to 102 s each on one shared H100.", "searches for lower electronic states, and single points in r²SCAN, PBEsol and RPBE, in our DFT code, 7 runs (100 to 101 atoms): 60 to 198 s each on one H100.", "r²SCAN relaxation of an element's crystal in our DFT code (2 atoms): 8 s on 8 vCPUs (AMD EPYC 9755).", "PBEsol relaxation of an element's crystal in our DFT code (2 atoms): 8 s on 8 vCPUs (AMD EPYC 9755).", "RPBE relaxation of an element's crystal in our DFT code (2 atoms): 12 s on 8 vCPUs (AMD EPYC 9755).", "searches for lower electronic states, and single points in r²SCAN, PBEsol and RPBE, in our DFT code, 2 runs (100 atoms): 58 to 59 s each on one H200."]}